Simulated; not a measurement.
{"step": "Ti(CH3)2Cp2* → Ti(CH3)2(Cp)* + (Cp)*", "covered_by": "Ti*, 32 in the cell, or 17.6 a nm²", "abbreviations": {"Cp": "cyclopentadienyl, C5H5"}, "face": "C54-TiSi₂(111)", "about": "Part of a network of reactions for the thermal atomic layer deposition of TiSi2 on itself. The slab was cut from the crystal at rev-vdW-DF2's lattice (a = 4.805, b = 8.267, c = 8.541 Å), and is 6.9 Å thick, with its lowest 42% of atoms held and Si outermost. In rev-vdW-DF2 it had the lowest surface energy of 26 endings of 9 low-index faces that aren't polar, each in its smallest cell, at chemical potentials midway between those of the film's equilibria with its two neighbouring solids. In rev-vdW-DF2's tests of this slab with Cl, CO and an adatom, a finer k-mesh than the energies' moved an energy of adsorption by up to 0.01 eV (1.1%), a wider cell (where the site was the same) by 0.006 eV (0.5%), and more held layers by 0.04 eV (3.5%), where the percentages are of those energies' mean size. The film is taken to be this form of the crystal, though it may grow in another, or be amorphous.", "method": "Plane-wave PAW DFT in our DFT code. rev-vdW-DF2 made the structures and vibrations, from starts that learned potentials proposed, and r²SCAN+rVV10, optB88-vdW and RPBE are single points on those structures. optB88-vdW is close kin to rev-vdW-DF2, so their agreement shows little. RPBE has no dispersion, so it binds large fragments too weakly, to the slab and to each other. A star marks what is adsorbed. Energies are electronic, with no zero-point energy unless they say so. PET-MAD ran with D3 dispersion. The slab is Ti32Si64, with its lowest 40 atoms held, in a cell of 1.82 nm² by 27.5 Å, with a dipole correction. Its k-mesh is 2×2 shifted for structures and 2×2 shifted for energies, which are extrapolated from a Gaussian smearing of 0.2 eV. Each energy had a search for lower electronic states. rev-vdW-DF2's also tested for a magnet, and the other methods have spin only where it found one. In a bond or a structure the slab's atoms are marked (s) and the layer's (l), and z is from the slab's highest atom under the layer alone. Atoms count as bonded within 1.22 times the sum of their covalent radii plus 0.1 Å, and hollows of different stacking aren't told apart. Wavenumbers are with the slab held still, so by the reduced mass the stretch of a bond to one of its atoms is too low, by up to about half where that atom is much the lighter. The layer is held still too, so the stretch of a heavy atom's bond to one of its light atoms can be several times too low. The layer serves as the surface. Its atoms stay near their places in the lowest arrangement found in which all touch the slab, and none of the slab's moves by over about 1.8 Å. Each energy is taken against that layer alone. Whatever the equation names is added to the whole layer. Whether such a layer would form, or last at a process's temperature, isn't tested here. Each reactant and product is at its lowest found, in a cell of its own with the whole layer. But Ti(CH3)2Cp2* was sought by landing the free molecule, so a lower form may lie behind a barrier. A path may pass through such a form, and the values still count from the given one.", "the_layer_alone_in_rev-vdW-DF2": {"copies_by_their_bonds": {"Ti to 3 Si and 1 Ti": 8, "Ti to 1 Si": 8, "Ti to 2 Si": 8, "Ti to 4 Si and 2 Ti": 8}, "contacts_of_bonding_length_between_copies": {"Ti–Ti": 104}, "it_rebuilds_the_face": "It moves atoms of the slab by up to about 0.9 Å."}, "search": "The learned potential PET-MAD began 64 scans, and refined the lowest. DFT tried 3 of its lowest paths, and a lower one may exist. Moves between sites are taken to be faster than the step.", "known_errors": ["Against 15 barriers of small molecules on Ru, Rh, Ir and NiAl, derived from measurements (three are those of functionals that match molecular beams, one of them RPBE), the mean absolute error was 0.41 eV (46% of the mean size) in rev-vdW-DF2, 0.50 (55%) in r²SCAN+rVV10, 0.35 (39%) in optB88-vdW and 0.16 (18%) in RPBE. On average rev-vdW-DF2 put the 7 from the gas 0.56 eV (77%) too low, the 5 splittings on the surface 0.29 eV (31%) too low and the 3 recombinations 0.28 eV (22%) too high. In rev-vdW-DF2, 29 differences between them of over 0.2 eV (0.87 on average) were 58% off, and 86% had the right sign. So rev-vdW-DF2 missed our pass mark (0.2 eV and 25%, with differences under 50% off and 85% right in sign). RPBE met it. Trends between faces are barely tested. No measured case had a halogen, a precursor or a large ligand, or was on Mo or a silicide.", "In all 26 whole reactions that were checked against tabulated enthalpies (of metal halides, carbonyls and RuO₄), all four methods put the way from the gaseous precursor to the film too far uphill, by a mean 1.6 to 1.9 eV a molecule (47% to 57% of the mean size). Their spread doesn't show this error, and how it's shared among the steps is unknown.", "That check is of clean faces. Among spectators only two values were checked, water's binding among O on Ru and CO's barrier to burning among O on Rh (with 0.44 of a layer, against the measured 0.5), and the mean absolute error was 0.18 eV (20% of the mean size) in rev-vdW-DF2, 0.33 (37%) in r²SCAN+rVV10, 0.18 (21%) in optB88-vdW and 0.27 (30%) in RPBE. These are too few for a pass.", "A lower arrangement may exist. A fragment that is no step's reactant has seldom had such a start.", "Of 161 random states and tops on covered faces, a search twice as long from another seed found one lower by over 0.1 eV for 29 (18%), by 1.12 eV at most, and only a higher one for 25. It found one for 1 of the 2 that had none.", "In 14 random cases with no spin in the narrower cells, VASP's r²SCAN+rVV10 gave the saddles' heights over their two ends within 0.008 eV of this program's on average (1.0% of their mean size), and 0.04 eV at worst."], "outcome": "On the lowest proposed path DFT couldn't converge this step's saddle, so the barrier is only an estimate, which may be too high or too low. The top is no stationary point: DFT relaxed it with its reacting coordinates held where PET-MAD's path was highest, and with springs on any other bond within the adsorbate that was about to part. Its distances from the slab were held too, as a first relaxation slid away from that point or was otherwise unsound. ", "top_above_the_reactants_eV": {"clean": {"rev-vdW-DF2": 1.14, "r²SCAN+rVV10": 1.2, "optB88-vdW": 1.14, "RPBE": 1.54}}, "top_above_the_free_molecule_eV": {"clean": {"rev-vdW-DF2": 0.47, "r²SCAN+rVV10": 0.5, "optB88-vdW": 0.33, "RPBE": 1.91}}, "in_rev-vdW-DF2": {"apart": {"Ti(CH3)2Cp2*": "Ti to 1 Ti; C to 1 Ti (×2); H to 1 Ti; C to 2 Ti (×4); H to 2 Ti; C to 3 Ti"}, "at_the_top": {"bonds_to_the_slab_Å": {"Ti1–Ti(l)": [2.94, 3.06, 3.35], "C2–Ti(l)": [2.28], "H4–Ti(l)": [2.02], "C6–Ti(l)": [2.07], "H7–Ti(l)": [2.06], "H9–Ti(l)": [2.05], "C10–Ti(l)": [2.15, 2.42], "C12–Ti(l)": [2.21, 2.33], "C14–Ti(l)": [2.1, 2.2], "C16–Ti(l)": [2.26, 2.32, 2.46], "C18–Ti(l)": [2.18, 2.34]}, "own_bonds_Å": {"Ti1–C2": 2.34, "C2–H4": 1.15, "Ti1–H5": 2.06, "Ti1–C6": 2.48, "C10–C12": 1.5, "C12–C14": 1.53, "C14–H15": 1.14, "C14–C16": 1.55, "C10–C18": 1.53, "C16–C18": 1.5, "Ti1–C20": 2.43, "Ti1–C22": 2.43, "C20–C22": 1.42, "Ti1–C24": 2.36, "C22–C24": 1.43, "Ti1–C26": 2.33, "C24–C26": 1.42, "Ti1–C28": 2.38, "C20–C28": 1.41, "C26–C28": 1.43}, "bader_charge_e": -3.21, "bader_charges_e": {"Ti1": 1.28, "C2": -0.67, "C6": -0.59, "C10": -0.41, "C12": -0.42, "C14": -0.51, "C16": -0.49, "C18": -0.44, "C20": -0.13, "C22": -0.14, "C24": -0.15, "C26": -0.15, "C28": -0.14}, "work_function_eV": {"the_layer_alone": 3.52, "with_it": 3.33}, "moment_of_the_cell_μB": {"the_layer_alone": 6.02, "with_it": 0.08}, "wavenumbers_cm-1": "75i 27 55 75 96 115 140 199 220 239 245 259 285 290 305 315 325 347 361 369 378 391 407 435 456 494 590 596 622 647 667 684 702 749 772 779 785 790 794 825 828 831 845 869 878 922 964 994 998 1020 1029 1034 1055 1064 1078 1113 1123 1128 1152 1168 1216 1239 1244 1252 1362 1371 1422 1423 1426 1439 1465 2292 2457 2513 2579 2650 2663 2864 2880 2882 2908 3099 3124 3130 3140 3144 3153", "sum_of_the_atoms_moments_without_their_signs_μB": {"about": "Some moments are opposed, so a change in the cell's moment may be one of their order.", "the_layer_alone": 6.6, "with_it": 5.8}}}, "notes": ["Ti(CH3)2Cp2* is bound differently on the clean face (no bond to the slab), so the two faces' values are of unlike states.", "Ti(CH3)2Cp2* is taken as it lands from the gas, with no full bond from its Ti to the slab. A form with one may be much lower, and may be the one in which it lands on another face.", "Past the top further bonds part, to give Ti(CH2)(CH3)(Cp)* + (Cp)* + H*, so the path doesn't end at the equation's products."], "doubts": ["Some of these results are doubtful; see the notes after them."], "notes_on_the_results": {"doubts": ["Ti(CH3)2Cp2* had the program's warning on its electronic state: changed order.", "On PET-MAD 25 of 112 starts of Ti(CH3)2Cp2* broke up, so it may split as it lands. Its state is only the lowest that stayed whole.", "The top had the program's warning on its electronic state: changed order.", "The layer alone has a moment in r²SCAN+rVV10 that differs from rev-vdW-DF2's by over 2 μB, so that energy may include the slab's own magnetism."]}, "run_times": ["a search for a fragment's layers with the learned potential PET-MAD (139 atoms): 6,732 s on 16 vCPUs (AMD EPYC).", "anneals by molecular dynamics, and relaxations with a learned potential, and not DFT (128 atoms): 128 s on one shared H100.", "relaxations with a learned potential, and not DFT (128 atoms): 1 s on one shared H100.", "rev-vdW-DF2 relaxation of a slab in our DFT code, 5 runs (128 atoms): 575 to 873 s each on 16 vCPUs (AMD EPYC, Intel Xeon).", "rev-vdW-DF2 single point on a slab in our DFT code, with a search for lower electronic states, 4 runs (128 to 157 atoms): 262 to 2,013 s each on 16 vCPUs (AMD EPYC, Intel Xeon).", "a search for a fragment's poses with the learned potential PET-MAD (157 atoms): 2,262 s on 16 vCPUs (AMD EPYC).", "a search for a step's saddles with the learned potential PET-MAD (157 atoms): 7,146 s on 16 vCPUs (Intel Xeon).", "rev-vdW-DF2 search for a saddle and its ends in our DFT code, with the learned potential PET-MAD choosing the steps (157 atoms): 38,619 s on 16 vCPUs (Intel Xeon).", "r²SCAN+rVV10 single point on a slab in our DFT code, with a search for lower electronic states, 2 runs (128 to 157 atoms): 755 to 1,317 s each on 16 vCPUs (AMD EPYC, Intel Xeon).", "optB88-vdW single point on a slab in our DFT code, with a search for lower electronic states, 2 runs (128 to 157 atoms): 408 to 492 s each on 16 vCPUs (AMD EPYC, Intel Xeon).", "RPBE single point on a slab in our DFT code, with a search for lower electronic states, 2 runs (128 to 157 atoms): 239 to 278 s each on 16 vCPUs (AMD EPYC).", "rev-vdW-DF2 relaxation of a held top in our DFT code, with the learned potential PET-MAD choosing the steps (157 atoms): 908 s on 16 vCPUs (Intel Xeon).", "rev-vdW-DF2 force constants of an adsorbate by finite differences in our DFT code, 5 runs (157 atoms): 1,812 to 3,573 s each on 16 vCPUs (AMD EPYC, Intel Xeon)."]}